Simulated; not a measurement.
{"formula": "Cu2In2Te3S", "space_group": "C2", "property": "phonon spectrum", "method": {"name": "harmonic phonons by finite displacements in r²SCAN+rVV10", "program": "The DFT code for the forces and phonopy 4.13 for the dynamical matrices, with our own scripts for the force constants, their interpolation and the sums", "known_error": "In our tests of r²SCAN on insulators without moments, the highest optical frequency at Γ, without any longitudinal shift, was typically 1.3% from the measured one (91 crystals) and the entropy at 298 K 1.2% (62), with nine in ten within about 6 and 4%, but one soft polar mode was 30% too low. Those tests had phonopy's usual interpolation, and not this one, which hasn't been tested against measurement. It's least sure for the softest sound waves, which it can make too stiff or too soft, and so for the displacements, above all in layers, chains or molecules."}, "notes": ["The force constants are from frozen waves at 6 distinct wavevectors, on a superlattice that is at least 12 Å across.", "The LO–TO splitting is from Born charges and ε∞ found by perturbation theory with r²SCAN.", "The optical frequencies at Γ are without the shift of the longitudinal modes.", "The sums over the modes are given whether or not the crystal survives to each temperature, and leave out anharmonicity and thermal expansion.", "An instability between the calculated wavevectors could be missed, as could a weak one to a uniform strain.", "The Debye temperature is that of a Debye spectrum with the same mean frequency, and can lie far from the usual one, which rests on the sound waves.", "Wavevectors q are in the reciprocal axes of the conventional cell.", "The values leave out spin–orbit coupling.", "The remaining notes are on the crystal's structure and ground state.", "r²SCAN+rVV10 puts Cu's and Ag's filled d levels too high, so such a compound's gap is typically 0.6 to 1.1 eV too narrow, and can close.", "With spin–orbit coupling a gap in r²SCAN+rVV10 is usually too narrow, so it needn't be nearer the real one than the gap without."], "values": {"has_imaginary_modes": false, "highest_frequency_cm-1": 297, "optical_frequencies_at_gamma_cm-1": [53, 54, 65, 67, 71, 75, 130, 131, 145, 145, 151, 154, 158, 161, 165, 172, 175, 178, 277, 282, 285], "highest_longitudinal_frequency_at_gamma_cm-1": 297, "frequencies_at_zone_boundary_cm-1": {"q = (1/2, 1/2, 1/2)": [36, 38, 40, 43, 45, 52, 67, 70, 111, 116, 128, 132, 149, 152, 156, 160, 164, 170, 172, 178, 180, 279, 282, 288], "q = (1, 0, 0)": [39, 44, 45, 50, 51, 52, 60, 62, 89, 102, 137, 139, 150, 154, 158, 159, 168, 169, 173, 177, 183, 280, 282, 292], "q = (1, 0, 1/2)": [43, 48, 53, 55, 56, 60, 71, 74, 93, 106, 124, 136, 146, 150, 155, 158, 160, 166, 169, 179, 190, 285, 285, 290], "q = (1/2, 1/2, 0)": [43, 47, 53, 56, 58, 60, 70, 75, 94, 108, 125, 131, 147, 148, 154, 158, 162, 166, 172, 183, 184, 283, 286, 289], "q = (0, 0, 1/2)": [43, 46, 52, 53, 59, 63, 72, 73, 100, 104, 128, 128, 146, 147, 155, 158, 165, 168, 170, 180, 188, 285, 286, 288]}, "dispersion_cm-1": {"(ζ, 0, 0)": {"ζ = 0": [0, 0, 0, 53, 54, 65, 67, 72, 75, 130, 131, 145, 145, 151, 154, 161, 161, 172, 172, 175, 178, 279, 281, 294], "ζ = 1/4*": [14, 14, 25, 53, 54, 63, 66, 70, 74, 130, 132, 145, 146, 147, 155, 159, 165, 171, 173, 175, 179, 279, 282, 294], "ζ = 1/2*": [27, 27, 47, 52, 53, 58, 62, 65, 70, 127, 134, 139, 148, 150, 156, 158, 168, 170, 174, 175, 181, 280, 282, 293], "ζ = 3/4*": [36, 38, 48, 50, 54, 55, 61, 64, 75, 114, 136, 138, 149, 153, 157, 159, 168, 169, 173, 176, 182, 280, 282, 292], "ζ = 1": [39, 44, 45, 50, 51, 52, 60, 62, 89, 102, 137, 139, 150, 154, 158, 159, 168, 169, 173, 177, 183, 280, 282, 292]}, "(0, ζ, 0)": {"ζ = 0": [0, 0, 0, 53, 54, 65, 67, 71, 75, 130, 131, 145, 146, 151, 157, 158, 161, 165, 173, 178, 183, 277, 285, 288], "ζ = 1/4*": [28, 28, 47, 56, 57, 61, 63, 73, 75, 125, 128, 143, 145, 147, 155, 158, 164, 165, 170, 180, 184, 280, 286, 288], "ζ = 1/2*": [41, 47, 47, 52, 64, 66, 70, 71, 91, 115, 118, 137, 143, 148, 154, 159, 162, 166, 172, 182, 185, 283, 288, 288], "ζ = 3/4*": [44, 46, 49, 51, 55, 56, 64, 65, 96, 107, 127, 136, 147, 152, 155, 158, 165, 169, 175, 178, 184, 282, 285, 290], "ζ = 1": [39, 44, 45, 50, 51, 52, 60, 62, 89, 102, 137, 139, 150, 154, 158, 159, 168, 169, 173, 177, 183, 280, 282, 292]}, "(0, 0, ζ)": {"ζ = 0": [0, 0, 0, 53, 54, 65, 67, 72, 75, 130, 131, 145, 145, 151, 154, 158, 161, 170, 172, 175, 184, 281, 282, 286], "ζ = 1/8*": [14, 18, 28, 55, 56, 62, 67, 70, 75, 129, 131, 144, 145, 149, 154, 158, 163, 169, 172, 176, 184, 282, 282, 286], "ζ = 1/4*": [27, 33, 50, 56, 59, 62, 64, 70, 76, 124, 130, 137, 146, 149, 154, 159, 166, 167, 171, 178, 186, 283, 284, 287], "ζ = 3/8*": [37, 44, 52, 53, 61, 64, 68, 75, 83, 116, 129, 130, 146, 148, 154, 159, 165, 168, 169, 180, 187, 284, 285, 288], "ζ = 1/2": [43, 46, 52, 53, 59, 63, 72, 73, 100, 104, 128, 128, 146, 147, 155, 158, 165, 168, 170, 180, 188, 285, 286, 288]}}, "density_of_states": {"bin_width_cm-1": 20, "percent_of_modes": [0, 4, 18, 12, 2, 4, 9, 17, 16, 5, 0, 0, 0, 0, 12]}, "mean_frequency_cm-1": 134, "mean_frequency_by_element_cm-1": {"Cu": 119, "In": 117, "Te": 116, "S": 256}, "debye_temperature_of_the_mean_frequency_K": 258, "widest_gap_cm-1": 87, "branch_groups": [{"branches": 21, "range_cm-1": [0, 190], "kinetic_energy_percent": {"Te": 43, "Cu": 28, "In": 28}}, {"branches": 3, "range_cm-1": [277, 297], "kinetic_energy_percent": {"S": 85}}], "zero_point_energy_meV_per_atom": 25.0, "vibrational_free_energy_meV_per_atom": {"50 K": 24, "100 K": 17, "200 K": -8, "298 K": -45, "600 K": -202, "1000 K": -470}, "vibrational_entropy_J_per_K_mol_atoms": {"50 K": 7.0, "100 K": 17.0, "200 K": 31.4, "298 K": 40.7, "600 K": 57.7, "1000 K": 70.4}, "isochoric_heat_capacity_J_per_K_mol_atoms": {"50 K": 10.6, "100 K": 18.1, "200 K": 22.7, "298 K": 23.9, "600 K": 24.7, "1000 K": 24.8}, "isochoric_specific_heat_at_298_K_J_per_g_K": 0.247, "mean_on_site_force_constant_N_per_m": {"Cu": 64, "In": 120, "Te": 122, "S": 134}, "rms_displacement_along_one_axis_at_298_K_Å": {"Cu": 0.134, "In": 0.117, "Te": 0.108, "S": 0.108}, "rms_displacement_along_one_axis_at_0_K_Å": {"Cu": 0.053, "In": 0.043, "Te": 0.04, "S": 0.052}, "rms_displacement_by_axis_at_298_K_Å": {"Cu": {"a": 0.134, "b": 0.136, "c": 0.137}, "In": {"a": 0.115, "b": 0.118, "c": 0.116}, "Te": {"a": 0.11, "b": 0.108, "c": 0.106}, "S": {"a": 0.107, "b": 0.108, "c": 0.109}}}, "structure": {"cell": {"a": 13.473, "b": 6.014, "c": 6.04, "beta": 116.6}, "sites": [["Cu", "4c", 0.1131, 0, 0.8351], ["In", "4c", 0.1203, 0.4564, 0.3844], ["Te", "2a", 0, 0.759, 0], ["Te", "4c", 0.2492, 0.7257, 0.7884], ["S", "2b", 0, 0.2036, 0.5]], "relaxed_in": "r²SCAN+rVV10", "starting_structure": "a calculated one from the Open Quantum Materials Database"}, "ground_state": {"method": "r²SCAN+rVV10", "program": "dft", "energy_above_hull_meV_per_atom": 20, "magnetic_order": "none"}, "notes_on_the_results": {"notes": ["For the interpolation, each force constant, apart from the dipoles' part, which is summed by Ewald's method, is shared among its pair's periodic images, with weights that fall as the seventh power of their distance, and the shares are then adjusted to meet Born and Huang's conditions of rotational invariance and zero stress. That leaves the modes at the superlattice's own wavevectors as they were calculated.", "The zone's boundary is listed only where a wave doubles the cell. The softest mode there has 51% of its kinetic energy on Te and 38% on In.", "The dispersion's lines are in the reciprocal axes of the conventional cell, and run from Γ up to the wave that doubles the primitive cell. A point with * is interpolated, which is least sure for the lowest branches, and can make a real mode imaginary, or an imaginary one real. At ζ = 0 the longitudinal modes have their shift for that direction."]}, "run_times": {"this_property": ["r²SCAN+rVV10 single point, 114 runs: from 14 s (8 atoms, 256 k-points) to 50 s (16 atoms, 128 k-points) on 16 vCPUs, summing to 61 min.", "r²SCAN DFPT permittivity and Born charges with their ground state (8 atoms, 200 k-points, further k-points of its own for the field's response): 7 s on one H100 GPU.", "phonopy, phonon spectrum and thermal properties from given force constants (8 atoms): 4 s on 4 vCPUs (AMD EPYC).", "phonopy, phonon spectrum and thermal properties from given force constants (8 atoms): 16 s on 1 vCPU (Intel Xeon).", "phonopy, phonon density of states from given force constants (8 atoms): 7 s on 1 vCPU (Intel Xeon).", "phonopy, phonon dispersion from given force constants (8 atoms): 1 s on 1 vCPU (Intel Xeon).", "Together these used 16 vCPU-hours and 7 s of an H100."]}}